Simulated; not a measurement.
{"formula": "La2FeGeO6", "space_group": "P-1", "property": "effective masses", "method": {"name": "r²SCAN+U without spin–orbit coupling or phonons, as the bare bands' conductivity masses, averaged over each edge's carriers at 300 K", "program": "The DFT code and BoltzTraP2 26.3.1"}, "notes": ["A carrier's mass is the harmonic mean over directions.", "The distance to the next band is the least at one k-point, among the states within 0.1 eV of the edge.", "The moments are held in their order, which a real crystal may have lost at 300 K. Another order, even of nearly the same energy, can halve or double a heavy mass.", "Values are capped at 50 mₑ. A heavier mass is only rough, and the interpolation's noise can make it far too light.", "These masses can depend strongly on the U, and with the same U two codes differed by a quarter in one of our tests. Real carriers in such a crystal may hop as small polarons, which are left out.", "The remaining notes are on the crystal's structure and ground state.", "In our tests on oxides, the gap in r²SCAN with a U missed measured ones by 0.5 eV on average, and was about as often too wide as too narrow.", "r²SCAN+U can choose the wrong magnetic order, or give one to a crystal that really has none.", "With a U, an order of the d orbitals can distort a crystal far more than it really does."], "caution": "Some of these results are doubtful; see the notes after them.", "values": {"electron_mass_mₑ": 9.3, "electron_masses_by_direction_mₑ": {"at 12° from c": 7.8, "at 6° from the normal to the ac plane": 9.7, "at 17° from the normal to the bc plane": 11}, "electron_density_of_states_mass_mₑ": 8.1, "effective_density_of_conduction_states_at_300_K_per_cm3": 5.8e+20, "distance_to_the_next_conduction_band_of_its_spin_eV": 0.0, "hole_mass_mₑ": 7.0, "hole_masses_by_direction_mₑ": {"at 8° from [1−1−1]": 4.5, "at 7° from [1−11]": 4.9, "at 2° from [11−1]": "over 50"}, "hole_density_of_states_mass_mₑ": 7.7, "effective_density_of_valence_states_at_300_K_per_cm3": 5.3e+20, "distance_to_the_next_valence_band_of_its_spin_eV": 1.09}, "structure": {"cell": {"a": 5.465, "b": 5.482, "c": 5.528, "alpha": 61.04, "beta": 61.32, "gamma": 62.14}, "sites": [["La", "2i", 0.2471, 0.254, 0.2508], ["Fe", "1a", 0, 0, 0], ["Ge", "1h", 0.5, 0.5, 0.5], ["O", "2i", 0.1965, 0.3205, 0.7311], ["O", "2i", 0.2572, 0.8053, 0.6619], ["O", "2i", 0.3405, 0.7145, 0.1913]], "relaxed_in": "r²SCAN+U (U = 2.5 eV on Fe)", "starting_structure": "a calculated one from the Alexandria database"}, "ground_state": {"method": "r²SCAN+U", "program": "dft", "energy_above_hull_meV_per_atom": 8, "magnetic_order": "antiferromagnetic"}, "notes_on_the_results": {"notes": ["Holes: 4.46 mₑ at 8° from [1−1−1], 4.90 at 7° from [1−11] and 410 at 2° from [11−1], with a harmonic mean of 6.97. Their density-of-states mass, with all bands and valleys, is 7.68 mₑ. At the edge's own wavevector, the next band of its spin lies 1.10 eV lower. Among the states within 0.1 eV of the edge, that vertical distance falls to about 1.09 eV.", "The magnetic cell is twice as large as the crystal's primitive cell. That folds the bands, so the next band can be the same one, brought from another wavevector.", "The remaining notes are on the crystal's structure and ground state.", "The crystal's relaxation began in space group R-3 with 10 atoms in the primitive cell, and didn't keep that symmetry.", "The lowest calculated mixture of competing phases rests on the fitted energy of Fe, with which that metal's compounds are usually off by 0.1 eV for each of its atoms, and seldom by over 0.3. Alloys and other metal-rich compounds of Fe are left out in r²SCAN+U, and one of them might lower the mixture."], "on_the_method": {"known_error": "We have no test on magnets or on bands as narrow as its electrons' and holes', whose masses depend strongly on the functional and the U, and whose real carriers often hop as small polarons."}}, "run_times": {"this_property": ["r²SCAN+U single point with band energies, 5 runs (20 atoms, 196 k-points, spin-polarised): from 44 s (bands at 122 k-points) to 83 s (bands at 320 k-points) on 16 vCPUs (AMD EPYC), summing to 5.8 min.", "BoltzTraP2, band interpolation and Boltzmann transport (20 atoms, 22 bands, 622 irreducible k-points): 18 s on 4 vCPUs (Intel Xeon).", "Together these used 93 vCPU-minutes."]}}